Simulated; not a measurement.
{"formula": "Sr3Al2WO9", "space_group": "P-3m1", "property": "effective masses", "method": {"name": "r²SCAN without spin–orbit coupling or phonons, as the bare bands' conductivity masses, averaged over each edge's carriers at 300 K", "program": "The DFT code and BoltzTraP2 26.3.1", "known_error": "In our tests against HSE06 with spin–orbit coupling, r²SCAN's mean masses were 8% off for the electrons of 12 semiconductors and 13% off for the holes of nine, which were mostly too light."}, "notes": ["A carrier's mass is the harmonic mean over directions.", "The distance to the next band is the least at one k-point, among the states within 0.1 eV of the edge.", "Spin–orbit coupling on its heavy atoms can change the masses markedly.", "The remaining notes are on the crystal's structure and ground state.", "The gap in r²SCAN is typically 20 to 30% too narrow, by our tests.", "With spin–orbit coupling a gap in r²SCAN is usually too narrow, so it needn't be nearer the real one than the gap without."], "values": {"electron_mass_mₑ": 1.5, "electron_masses_by_direction_mₑ": {"in the ab plane": 1.2, "along c": 2.9}, "electron_density_of_states_mass_mₑ": 1.8, "effective_density_of_conduction_states_at_300_K_per_cm3": 6.1e+19, "conduction_bottom_at": "Γ", "distance_to_the_next_conduction_band_eV": 0.07, "hole_mass_mₑ": 1.6, "hole_masses_by_direction_mₑ": {"in the ab plane": 1.1, "along c": 7.6}, "hole_density_of_states_mass_mₑ": 1.9, "effective_density_of_valence_states_at_300_K_per_cm3": 6.6e+19, "valence_top_at": "A", "distance_to_the_next_valence_band_eV": 0.06}, "structure": {"cell": {"a": 5.427, "c": 6.683}, "sites": [["Sr", "1a", 0, 0, 0], ["Sr", "2d", "1/3", "2/3", 0.3144], ["Al", "2d", "1/3", "2/3", 0.8522], ["W", "1b", 0, 0, 0.5], ["O", "3e", 0.5, 0, 0], ["O", "6i", 0.1669, 0.8331, 0.6651]], "relaxed_in": "r²SCAN", "starting_structure": "a calculated one from the Alexandria database"}, "ground_state": {"method": "r²SCAN", "program": "dft", "energy_above_hull_meV_per_atom": 0, "magnetic_order": "none"}, "run_times": {"this_property": ["r²SCAN single point with band energies (15 atoms, 72 k-points, bands at 50 k-points): 16 s on 4 vCPUs (AMD EPYC).", "r²SCAN single point with band energies, 4 runs (15 atoms, 72 k-points): from 9 s (bands at 257 k-points) to 16 s (bands at 320 k-points) on 16 vCPUs (AMD EPYC), summing to 52 s.", "BoltzTraP2, band interpolation and Boltzmann transport (15 atoms, 6 bands, 547 irreducible k-points): 8 s on 4 vCPUs (AMD EPYC).", "Together these used 15 vCPU-minutes."]}}